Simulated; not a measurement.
{"formula": "KCrP2O5S2", "space_group": "C2", "property": "Bader charges", "method": {"name": "r²SCAN, with Bader's analysis of the density", "program": "our DFT code", "known_error": "In our tests on over 100 crystals, our DFT code's and VASP's mean charges of an element differed by 0.01 e in the median, and by about 0.3 e at most, in perchlorates, where our DFT code's match a calculation with all the electrons."}, "notes": ["Sites are numbered by element in the order of the structure's list, and are given only where an element's atoms differ by 0.05 e or more.", "A Bader charge is not an oxidation state: in a salt it's usually smaller, and in an alloy it also counts how the atoms share the space.", "Our own script averages the atoms' charges, and gives any maximum of the density on a bond between two like atoms of a non-metal or metalloid to those atoms.", "The remaining notes are on the crystal's structure and ground state.", "r²SCAN can choose the wrong magnetic order, or give one to a crystal that really has none."], "caution": "The crystal's structure or ground state is in some doubt; see the notes after the results.", "values": {"mean_charges_e": {"K": 0.87, "Cr": 1.77, "P": 3.43, "O": -1.51, "S": -0.98}, "charges_of_unlike_sites_e": {"O1": -1.59, "O2": -1.49, "O3": -1.48}, "mean_basin_volumes_Å3": {"K": 21.3, "Cr": 8.6, "P": 4.3, "O": 17.1, "S": 33.0}}, "structure": {"cell": {"a": 7.349, "b": 8.786, "c": 6.448, "beta": 79.52}, "sites": [["K", "2a", 0, 0, 0], ["Cr", "2b", 0, 0.2697, 0.5], ["P", "4c", 0.1783, 0.5931, 0.5705], ["O", "2b", 0, 0.6708, 0.5], ["O", "4c", 0.1274, 0.4308, 0.6344], ["O", "4c", 0.1572, 0.112, 0.6103], ["S", "4c", 0.2518, 0.2252, 0.2005]], "relaxed_in": "r²SCAN", "starting_structure": "a calculated one from the Open Quantum Materials Database"}, "ground_state": {"method": "r²SCAN", "program": "our DFT code", "energy_above_hull_meV_per_atom": 43, "magnetic_order": "ferromagnetic", "kind_of_order_is_decided_in_this_method": false}, "notes_on_the_results": {"notes": ["The basins leave out 7% of the cell, where the density is under 0.001 electrons per bohr³.", "The remaining notes are on the crystal's structure and ground state.", "The crystal's relaxation moved far from the starting structure.", "The magnetic order is undecided, since the lowest states are too close to rank with confidence.", "The gap depends on the order: in r²SCAN and on the same k-points, another state, with opposed spins and no net moment, has a gap that is 0.15 eV wider.", "Without a U, the gap in r²SCAN of a compound with moments on an open d shell can be several times too narrow."]}, "run_times": {"this_property": ["Our DFT code, r²SCAN single point with Bader charges (11 atoms, 200 k-points, spin-polarised): 16 s on 16 vCPUs (AMD EPYC)."]}}